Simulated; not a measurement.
{"formula": "Na3PdBr6", "space_group": "R-3", "property": "plasma frequency and Fermi velocity", "method": {"name": "r²SCAN+rVV10", "program": "The DFT code and BoltzTraP2 26.3.1", "known_error": "In our tests on 28 metals, its plasma frequencies missed the measured ones by 13% in the median and were mostly too high, most of all in the magnets Fe and FeSn, at 1.7 and 2.6 times the measured."}, "notes": ["BoltzTraP2 interpolated the bands from 512 irreducible k-points. The sums over the Fermi surface are at 300 K, without spin–orbit coupling. The plasma frequency is Drude's, unscreened. All electrons are taken to have one mean free path λ, which isn't calculated. Correlations that make electrons heavier are left out.", "These are the figures of the magnetic order that is given, and can change much with that order.", "The remaining notes are on the crystal's structure and ground state.", "Without a U, r²SCAN+rVV10 can turn an insulating oxide or halide with moments into a metal.", "r²SCAN+rVV10 can give a metal moments that are too large, or that the real one lacks, and can choose the wrong order."], "caution": "The crystal's structure or ground state is in some doubt; see the notes after the results.", "structure": {"cell": {"a": 11.57, "c": 14.348}, "sites": [["Na", "18f", 0.059, 0.4694, 0.3737], ["Pd", "3a", 0, 0, 0], ["Pd", "3b", 0, 0, 0.5], ["Br", "18f", -0.0051, 0.1825, 0.8972], ["Br", "18f", 0.059, 0.1991, 0.3955]], "relaxed_in": "r²SCAN+rVV10", "starting_structure": "a calculated one from the Alexandria database"}, "values": {"plasma_frequency_eV": 0.72, "rms_fermi_velocity_1e5_m_per_s": 0.86, "resistivity_times_mean_free_path_1e-16_ohm_m2": 117, "lowest_plasma_frequency_eV": 0.69, "highest_plasma_frequency_eV": 0.74, "resistivity_times_mean_free_path_along_best_axis_1e-16_ohm_m2": 111, "resistivity_times_mean_free_path_along_worst_axis_1e-16_ohm_m2": 134, "spin_polarisation_of_current_percent": 99}, "ground_state": {"method": "r²SCAN+rVV10", "program": "dft", "energy_above_hull_meV_per_atom": 67, "magnetic_order": "ferromagnetic"}, "notes_on_the_results": {"notes": ["The plasma frequency is 0.74 eV in the ab plane and 0.69 along c, with a root mean square of 0.72.", "The resistivity times λ is 111 × 10⁻¹⁶ Ω m² in the ab plane and 134 along c, with a harmonic mean of 117.", "The mean plasma frequency is 0.72 eV for the majority spin and 0.05 eV for the minority spin, which add in squares. In these sums the two spins have 0.75 and 0.00 states per eV and atom. With one relaxation time, the current's spin polarisation is 99%, in favour of the majority spin.", "The remaining notes are on the crystal's structure and ground state.", "The Pd ions lie on a symmetry axis and, by a rough count from the net moment, may have their d level partly filled. Uniform strains that split it led to no clearly lower state, but no run started from a Jahn–Teller distortion that alternates from ion to ion. So r²SCAN+rVV10 could have missed a gap that needs such a distortion, or an order of the orbitals or charges."]}, "run_times": {"this_property": ["r²SCAN+rVV10 single point with band energies, 8 runs (20 atoms, 196 k-points, spin-polarised): from 44 s (bands at 26 k-points) to 4.8 min (bands at 320 k-points) on 16 vCPUs (Intel Xeon), summing to 18 min.", "BoltzTraP2, band interpolation and Boltzmann transport, 4 runs (20 atoms, 6 bands): from 2 s (26 irreducible k-points) to 4 s (178 irreducible k-points) on 4 vCPUs (Intel Xeon), summing to 11 s.", "Together these used 4.9 vCPU-hours."]}}